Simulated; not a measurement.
{"formula": "C24H16Cl4Hg2N6", "space_group": "P-1", "property": "Bader charges", "method": {"name": "r²SCAN+rVV10, with Bader's analysis of the density", "program": "our DFT code", "known_error": "In our tests on over 100 crystals, our DFT code's and VASP's mean charges of an element differed by 0.01 e in the median, and by about 0.3 e at most, in perchlorates, where our DFT code's match a calculation with all the electrons."}, "notes": ["Sites are numbered by element in the order of the structure's list, and are given only where an element's atoms differ by 0.05 e or more.", "A Bader charge is not an oxidation state: in a salt it's usually smaller, and in an alloy it also counts how the atoms share the space.", "Our own script averages the atoms' charges, and gives any maximum of the density on a bond between two like atoms of a non-metal or metalloid to those atoms.", "The values leave out spin–orbit coupling.", "The remaining notes are on the crystal's structure and ground state.", "In a crystal of molecules, the gap in r²SCAN+rVV10 was typically 35 to 45% narrower than by G₀W₀ in our tests."], "caution": "The crystal's structure or ground state is in some doubt; see the notes after the results.", "structure": {"cell": {"a": 6.857, "b": 9.273, "c": 10.656, "alpha": 110.76, "beta": 98.76, "gamma": 101.59}, "sites": [["Hg", "2i", -0.0049, 0.4056, 0.2852], ["C", "2i", 0.1071, 0.0505, 0.1328], ["C", "2i", 0.1493, 0.9285, 0.0247], ["C", "2i", 0.1973, 0.1044, 0.2831], ["C", "2i", 0.2078, 0.9932, 0.3421], ["C", "2i", 0.2803, 1.0494, 0.4845], ["C", "2i", 0.3261, 0.3156, 0.4945], ["C", "2i", 0.3228, 0.8572, 0.0377], ["C", "2i", 0.3454, 0.2138, 0.5617], ["C", "2i", 0.3429, 0.1361, 0.8504], ["C", "2i", 0.4652, 0.6538, 0.9351], ["C", "2i", 0.3583, 0.2803, 0.9572], ["C", "2i", 0.4981, 0.9354, 0.1464], ["N", "2i", 0.0368, 0.8815, 0.8965], ["N", "2i", 0.2497, 0.2627, 0.3584], ["N", "2i", 0.31, 0.7194, 0.9329], ["H", "2i", 0.1604, 0.8654, 0.2788], ["H", "2i", 0.286, 0.9644, 0.5325], ["H", "2i", 0.2074, 0.0767, 0.7652], ["H", "2i", 0.3704, 0.4448, 0.5514], ["H", "2i", 0.2377, 0.3405, 0.9602], ["H", "2i", 0.4121, 0.2637, 0.672], ["H", "2i", 0.4494, 0.5436, 0.8472], ["H", "2i", 0.5156, 0.052, 0.2259], ["Cl", "2i", 0.207, 0.6904, 0.5791], ["Cl", "2i", 0.17, 0.5734, 0.189]], "relaxed_in": "r²SCAN+rVV10", "starting_structure": "a measured one from the Crystallography Open Database"}, "values": {"mean_charges_e": {"Hg": 0.94, "C": 0.27, "N": -1.28, "H": 0.09, "Cl": -0.55}, "charges_of_unlike_sites_e": {"C1": 0.59, "C2": 0.58, "C3": 0.55, "C4": -0.04, "C5": -0.03, "C6": 0.56, "C7": 0.56, "C8": -0.02, "C9": -0.03, "C10": 0.57, "C11": -0.04, "C12": -0.02}, "mean_basin_volumes_Å3": {"Hg": 22.1, "C": 10.0, "N": 13.8, "H": 6.2, "Cl": 32.5}}, "ground_state": {"method": "r²SCAN+rVV10", "program": "our DFT code", "energy_above_hull_meV_per_atom": 281, "magnetic_order": "none"}, "notes_on_the_results": {"notes": ["The remaining notes are on the crystal's structure and ground state.", "The crystal's relaxation moved far from the starting structure.", "Its volume ends 6% smaller than in the measured structure from which it began. The calculation leaves out thermal and zero-point expansion."]}, "run_times": {"this_property": ["Our DFT code, r²SCAN+rVV10 single point with Bader charges (52 atoms, 80 k-points): 54 s on 16 vCPUs (Intel Xeon)."]}}